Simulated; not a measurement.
{"formula": "Ta4Nb3Au", "space_group": "Pmmm", "property": "plasma frequency and Fermi velocity", "method": {"name": "r²SCAN", "program": "The DFT code and BoltzTraP2 26.3.1", "known_error": "In our tests on 28 metals, its plasma frequencies missed the measured ones by 13% in the median and were mostly too high, most of all in the magnets Fe and FeSn, at 1.7 and 2.6 times the measured."}, "notes": ["BoltzTraP2 interpolated the bands from 1624 irreducible k-points. The sums over the Fermi surface are at 300 K, without spin–orbit coupling. The plasma frequency is Drude's, unscreened. All electrons are taken to have one mean free path λ, which isn't calculated. Correlations that make electrons heavier are left out."], "values": {"plasma_frequency_eV": 5.1, "rms_fermi_velocity_1e5_m_per_s": 4.64, "resistivity_times_mean_free_path_1e-16_ohm_m2": 9.29, "lowest_plasma_frequency_eV": 4.3, "highest_plasma_frequency_eV": 5.86, "resistivity_times_mean_free_path_along_best_axis_1e-16_ohm_m2": 7.1, "resistivity_times_mean_free_path_along_worst_axis_1e-16_ohm_m2": 12.9}, "structure": {"cell": {"a": 3.367, "b": 4.685, "c": 9.037}, "sites": [["Ta", "1a", 0, 0, 0], ["Ta", "1c", 0, 0, 0.5], ["Ta", "2r", 0, 0.5, 0.2457], ["Nb", "1f", 0.5, 0.5, 0], ["Nb", "2s", 0.5, 0, 0.2551], ["Au", "1h", 0.5, 0.5, 0.5]], "relaxed_in": "r²SCAN", "starting_structure": "a calculated one from the Alexandria database"}, "ground_state": {"method": "r²SCAN", "program": "dft", "energy_above_hull_meV_per_atom": 42, "magnetic_order": "none"}, "notes_on_the_results": {"notes": ["The plasma frequency is 5.86 eV along a, 5.03 along b and 4.30 along c, with a root mean square of 5.10. On their own k-mesh, these sums have 0.82 states per eV and atom at the Fermi level.", "The resistivity times λ is 7.10 × 10⁻¹⁶ Ω m² along a, 9.55 along b and 12.9 along c, with a harmonic mean of 9.29."]}, "run_times": {"this_property": ["r²SCAN single point with band energies (8 atoms, 288 k-points, bands at 107 k-points): 15 s on 4 vCPUs (AMD EPYC).", "r²SCAN single point with band energies, 6 runs (8 atoms, 288 k-points): from 6 s (bands at 249 k-points) to 21 s (bands at 1,624 k-points) on 16 vCPUs (AMD EPYC), summing to 66 s.", "BoltzTraP2, band interpolation and Boltzmann transport, 4 runs (8 atoms, 8 bands): from 5 s (107 irreducible k-points) to 20 s (1,624 irreducible k-points) on 4 vCPUs (AMD EPYC), summing to 38 s.", "Together these used 21 vCPU-minutes."]}}